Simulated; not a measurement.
{"formula": "TiV3", "space_group": "Fm-3m", "property": "Bader charges", "method": {"name": "r²SCAN, with Bader's analysis of the density", "program": "our DFT code", "known_error": "In our tests on over 100 crystals, our DFT code's and VASP's mean charges of an element differed by 0.01 e in the median, and by about 0.3 e at most, in perchlorates, where our DFT code's match a calculation with all the electrons."}, "notes": ["Sites are numbered by element in the order of the structure's list, and are given only where an element's atoms differ by 0.05 e or more.", "A Bader charge is not an oxidation state: in a salt it's usually smaller, and in an alloy it also counts how the atoms share the space.", "Our own script averages the atoms' charges, and gives any maximum of the density on a bond between two like atoms of a non-metal or metalloid to those atoms.", "Electrons between the atoms, as in an electride, count as an atom's unless the density has a maximum there.", "The remaining notes are on the crystal's structure and ground state.", "r²SCAN can give a metal moments that are too large, or that the real one lacks, and can choose the wrong order.", "r²SCAN's large moments on V made several metals' volumes over 5% too large in our tests."], "caution": "The crystal's structure or ground state is in some doubt; see the notes after the results.", "values": {"mean_charges_e": {"Ti": 0.82, "V": -0.27}, "charges_of_unlike_sites_e": {"V1": -0.16, "V2": -0.33}, "mean_basin_volumes_Å3": {"Ti": 12.0, "V": 15.9}}, "structure": {"cell": {"a": 6.2}, "sites": [["Ti", "4a", 0, 0, 0], ["V", "4b", 0.5, 0.5, 0.5], ["V", "8c", 0.25, 0.25, 0.25]], "relaxed_in": "r²SCAN", "starting_structure": "a calculated one from the Alexandria database"}, "ground_state": {"method": "r²SCAN", "program": "our DFT code", "energy_above_hull_meV_per_atom": 21, "magnetic_order": "ferrimagnetic", "kind_of_order_is_decided_in_this_method": false}, "notes_on_the_results": {"notes": ["The remaining notes are on the crystal's structure and ground state.", "The magnetic order is undecided, since most of the net moment is that of V spins, alone or in chains or layers, on which the other spins' couplings largely cancel, and no order was obtained that differs only in that these alternate."]}, "run_times": {"this_property": ["Our DFT code, r²SCAN single point with Bader charges (4 atoms, 16×16×16 k-mesh, spin-polarised): 80 s on 4 vCPUs (Intel Xeon)."]}}